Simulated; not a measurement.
{"formula": "TiCo2", "space_group": "P6_3/mmc", "property": "electric field gradients and quadrupole couplings", "method": {"name": "r²SCAN", "program": "dft", "known_error": "In our tests on 74 crystals, none a known magnet or with a U, 83 quadrupole couplings lay typically 10% from the measured ones, but small ones can be far off, and in four salts with nearly degenerate d orbitals Fe's Mössbauer splittings were mostly 1.6 to 3 times too large."}, "notes": ["The gradients are for atoms at rest. Vzz is the tensor's principal value of largest size. A coupling is the size of eQVzz/h, for the isotope's tabulated quadrupole moment Q (Stone, IAEA, INDC(NDS)-0833, 2021). A site's number counts its element's sites in the structure's order.", "The gradients are those of the magnetic state, whose order, uneven filling of the orbitals or slight distortion can give a site a gradient or an asymmetry that the structure's symmetry forbids. Where it makes a site's atoms differ, the largest is given. An NQR line leaves out the hyperfine field of that order, which would split it.", "The remaining notes are on the crystal's structure and ground state.", "r²SCAN puts the magnetic metals Cr, Fe and Co too low in energy beside many of their compounds, so one that has been made can seem unstable, most of all where that element is among its competing phases.", "r²SCAN can give a metal moments that are too large, or that the real one lacks, and can choose the wrong order."], "caution": "Some of these results are doubtful; see the notes after them.", "structure": {"cell": {"a": 4.733, "c": 15.403}, "sites": [["Ti", "4e", 0, 0, 0.0942], ["Ti", "4f", "1/3", "2/3", 0.1554], ["Co", "4f", "1/3", "2/3", 0.6254], ["Co", "6g", 0.5, 0, 0], ["Co", "6h", 0.836, 0.672, 0.25]], "relaxed_in": "r²SCAN", "starting_structure": "a calculated one from the Materials Project"}, "values": {"sites": {"Ti1": {"Vzz_1e21_V_per_m2": -0.29, "asymmetry": 0.0, "isotope": "49Ti", "quadrupole_coupling_size_MHz": 1.72, "highest_NQR_line_MHz": 0.369}, "Ti2": {"Vzz_1e21_V_per_m2": 0.44, "asymmetry": 0.0, "isotope": "49Ti", "quadrupole_coupling_size_MHz": 2.63, "highest_NQR_line_MHz": 0.564}, "Co1": {"Vzz_1e21_V_per_m2": -5.1, "asymmetry": 0.0, "Vzz_axis": "along c", "isotope": "59Co", "quadrupole_coupling_size_MHz": 51.7, "highest_NQR_line_MHz": 11.1}, "Co2": {"Vzz_1e21_V_per_m2": -5.44, "asymmetry": 0.09, "Vzz_axis": "at 35° to its shortest bond (to Co)", "isotope": "59Co", "quadrupole_coupling_size_MHz": 55.3, "highest_NQR_line_MHz": 11.8}, "Co3": {"Vzz_1e21_V_per_m2": -4.64, "asymmetry": 0.29, "Vzz_axis": "at right angles to c", "isotope": "59Co", "quadrupole_coupling_size_MHz": 47.1, "highest_NQR_line_MHz": 10.0}}}, "ground_state": {"method": "r²SCAN", "program": "dft", "energy_above_hull_meV_per_atom": 50, "magnetic_order": "ferrimagnetic", "kind_of_order_is_decided_in_this_method": false}, "notes_on_the_results": {"notes": ["By Löwdin's projections, Co1's d orbitals hold 7.78 electrons, and dxy + dx²−y² − (dxz + dyz)/2 − dz² is −0.02, with z along the axis of Vzz; Co2's d orbitals hold 7.78 electrons, and dxy + dx²−y² − (dxz + dyz)/2 − dz² is −0.04, with z along the axis of Vzz; Co3's d orbitals hold 7.79 electrons, and dxy + dx²−y² − (dxz + dyz)/2 − dz² is −0.02, with z along the axis of Vzz. These counts move charge from anions to cations, so they compare only between sites with like neighbours, and to about 0.03 electron. A positive imbalance makes Vzz more positive, but uneven p orbitals, which aren't counted, often outweigh it.", "At Ti1 and Ti2, a coarser mesh of k-points may change the gradient by up to a quarter, or by 0.04 × 10²¹ V/m² where it is small.", "The remaining notes are on the crystal's structure and ground state.", "The magnetic order is undecided, since a search that included doubled cells couldn't be completed, and an order in one may lie lower."]}, "run_times": {"this_property": ["r²SCAN single point with electric field gradients, 2 runs (24 atoms, spin-polarised): 79 s (484 k-points) and 2.5 min (980 k-points) on 16 vCPUs (AMD EPYC).", "r²SCAN single point (24 atoms, 484 k-points, spin-polarised): 2.1 min on 16 vCPUs (AMD EPYC).", "Together these used 95 vCPU-minutes."]}}